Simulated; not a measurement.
{"formula": "Cr3Se4", "space_group": "C2/m", "property": "surface energy and work function", "of": {"face": "(2 0 -1)", "termination": "Se, with Cr at 0.27 Å beneath it as cut"}, "method": {"name": "r²SCAN on a slab", "program": "dft", "known_error": "In our r²SCAN tests on four faces of Fe and Ni, work functions were 0.25 to 1.0 eV too low, and Fe's mean surface energy matched measurement; other magnets' are untested."}, "notes": ["The slab was started in the crystal's magnetic order, and no other was tried at the face.", "The surface stress is rough: in our test on one face of a metal, it went from 0.8 to 1.9 N/m with the mesh and the thickness.", "The moments are sizes, for each element's outermost atoms, however deep those lie. Each is within a sphere whose radius is about 0.4 of its atom's shortest bond, so a change in that bond at the face changes the value by that alone.", "The cut breaks 8.0 Cr–Se (2.60 Å) bonds per nm², for the two new faces together.", "The slab is bare and stoichiometric. A learned potential (PET-OMat) chose its cut and starting positions, from which r²SCAN relaxed it. A reconstruction may have been missed, and no other thickness was tried.", "The remaining notes are on the crystal's structure and ground state.", "Without a U, r²SCAN can turn an insulating sulfide or selenide with moments into a metal, as r²SCAN did GaV₄S₈ in our tests, though most such metals had no gap in HSE06 either.", "r²SCAN can give a metal moments that are too large, or that the real one lacks, and can choose the wrong order.", "r²SCAN's large moments on Cr made several metals' volumes over 5% too large in our tests."], "caution": "Some of these results are doubtful; see the notes after them.", "values": {"surface_energy_J_per_m2": 0.36, "work_function_eV": 4.74, "tensile_surface_stress_averaged_over_directions_N_per_m": 1.0, "outer_atoms_move_out_from_slab_middle_A": {"Se": 0.0}, "moment_within_spheres_of_topmost_atoms_μB": {"Cr": 3.19}, "their_moment_within_spheres_in_the_crystal_μB": {"Cr": 3.12}}, "structure": {"cell": {"a": 13.379, "b": 3.669, "c": 6.414, "beta": 117.13}, "sites": [["Cr", "2a", 0, 0, 0], ["Cr", "4i", 0.2615, 0, 0.2797], ["Se", "4i", 0.1243, 0, 0.4516], ["Se", "4i", 0.3657, 0, 0.022]], "relaxed_in": "r²SCAN", "starting_structure": "a calculated one from the Materials Project", "slab": {"atoms": 14, "thickness_A": 11.2, "surface_cell": {"a": 3.67, "b": 7.08, "gamma": 75.0}}}, "ground_state": {"method": "r²SCAN", "program": "dft", "energy_above_hull_meV_per_atom": 0, "magnetic_order": "ferromagnetic"}, "notes_on_the_results": {"notes": ["The atoms of so soft a crystal can stay where the learned potential left them, with forces under the limit, so the outer atoms' moves are unsure."]}, "run_times": {"this_property": ["The learned potential PET-OMat, first guess at the structure, which DFT may not use (7 atoms): 12 s on 4 vCPUs (AMD EPYC).", "The learned potential PET-OMat, screening and relaxations of candidate slabs, 3 runs (at most 96 atoms): from 27 s (1 face) to 2.3 min (15 faces) on 16 vCPUs, summing to 3.4 min.", "r²SCAN relaxation in a fixed cell, 4 runs (spin-polarised, cell with vacuum): from 30 s (14 atoms, 60 k-points, 4 steps) to 2.3 min (28 atoms, 30 k-points, 5 steps) on 16 vCPUs (AMD EPYC), summing to 4.3 min.", "r²SCAN single point, 8 runs (spin-polarised): from 35 s (14 atoms, 135 k-points, cell with vacuum) to 3.0 min (28 atoms, 64 k-points, cell with vacuum) on 16 vCPUs (AMD EPYC), summing to 10 min.", "Together these used 4.8 vCPU-hours.", "These runs were for 4 cuts of its faces together."]}}